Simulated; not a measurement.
{"formula": "LaPd2In4", "space_group": "Pnma", "property": "plasma frequency and Fermi velocity", "method": {"name": "r²SCAN", "program": "The DFT code and BoltzTraP2 26.3.1", "known_error": "In our tests on 28 metals, its plasma frequencies missed the measured ones by 13% in the median and were mostly too high, most of all in the magnets Fe and FeSn, at 1.7 and 2.6 times the measured."}, "notes": ["BoltzTraP2 interpolated the bands from 420 irreducible k-points. The sums over the Fermi surface are at 300 K, without spin–orbit coupling. The plasma frequency is Drude's, unscreened. All electrons are taken to have one mean free path λ, which isn't calculated. Correlations that make electrons heavier are left out."], "structure": {"cell": {"a": 18.627, "b": 4.639, "c": 7.199}, "sites": [["La", "4c", 0.1395, 0.25, 0.0187], ["Pd", "4c", 0.2174, 0.25, 0.5322], ["Pd", "4c", 0.462, 0.25, 0.7469], ["In", "4c", 0.0714, 0.25, 0.4956], ["In", "4c", 0.3064, 0.25, 0.231], ["In", "4c", 0.3154, 0.25, 0.8246], ["In", "4c", 0.4656, 0.25, 0.341]], "relaxed_in": "r²SCAN", "starting_structure": "a calculated one from the Alexandria database"}, "values": {"plasma_frequency_eV": 3.89, "rms_fermi_velocity_1e5_m_per_s": 6.06, "resistivity_times_mean_free_path_1e-16_ohm_m2": 20.6, "lowest_plasma_frequency_eV": 2.37, "highest_plasma_frequency_eV": 5.5, "resistivity_times_mean_free_path_along_best_axis_1e-16_ohm_m2": 10.8, "resistivity_times_mean_free_path_along_worst_axis_1e-16_ohm_m2": 46.7}, "ground_state": {"method": "r²SCAN", "program": "dft", "energy_above_hull_meV_per_atom": 0, "magnetic_order": "none"}, "notes_on_the_results": {"notes": ["The plasma frequency is 5.50 eV along b, 3.10 along c and 2.37 along a, with a root mean square of 3.89. On their own k-mesh, these sums have 0.35 states per eV and atom at the Fermi level.", "The resistivity times λ is 10.8 × 10⁻¹⁶ Ω m² along b, 31.7 along c and 46.7 along a, with a harmonic mean of 20.6."]}, "run_times": {"this_property": ["r²SCAN single point with band energies, 7 runs (28 atoms, 84 k-points): from 28 s (bands at 72 k-points) to 4.2 min (bands at 320 k-points) on 16 vCPUs, summing to 14 min.", "BoltzTraP2, band interpolation and Boltzmann transport, 4 runs (28 atoms, 14 bands): from 3 s (33 irreducible k-points) to 4 s (420 irreducible k-points) on 4 vCPUs, summing to 15 s.", "Together these used 3.8 vCPU-hours."]}}